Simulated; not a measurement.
{"formula": "MnPd3Sn", "space_group": "C2/c", "property": "relaxed structure and formation energy", "method": {"name": "r²SCAN", "program": "dft", "known_error": "On magnetic metals in our tests, it missed measured formation enthalpies by 0.08 eV per atom and volumes by 2% on average. Its competing phases and elements may have used any of our builds. Put on one zero, their energies agreed within 0.13 meV per atom in nine of ten, but about one magnetic run in fifty ended in another state."}, "notes": ["A learned potential took the relaxation's first steps, and DFT finished it. No distortion of lower symmetry was looked for, except any that an order of spins or orbitals brings, so the crystal may be unstable against one.", "The values with spin–orbit coupling rest on a further run, with no atom moved and the spins started along c. All the others leave it out.", "The hull is built from a list of measured and predicted phases of these elements, in the same method. Most of those were relaxed by a learned potential and then loosely by DFT, which in a few left the potential's cell as it was.", "In our tests the cohesive energies of 22 transition metals missed by 0.4 eV per atom on average, and a compound carries its elements' errors in proportion.", "The states at the Fermi level are averaged over about 0.1 eV.", "A label such as Pd1 counts that element's sites, in the structure's order.", "The formation energy is relative to antiferromagnetic δ-Mn (lower in r²SCAN than its usual form), fcc Pd (ferromagnetic in r²SCAN, unlike the real metal; the moments lower that metal by about 10 meV per Pd atom) and grey Sn.", "Our list of phases has no other structure of this formula, so none was compared.", "r²SCAN puts grey tin, the reference for Sn, about 0.1 eV per atom too far below white tin, the metal (against the real difference in Mehl et al., arXiv:2010.07168). So a metal's formation energy can be about 0.1 eV too high for each Sn atom, as our fit to measured intermetallics also finds, with a wide scatter. That changes its energy above the hull only where elemental Sn is a competing phase.", "r²SCAN can give a metal moments that are too large, or that the real one lacks, and can choose the wrong order."], "caution": "Some of these results are doubtful; see the notes after them.", "structure": {"cell": {"a": 4.618, "b": 15.067, "c": 4.628, "beta": 96.3}, "sites": [["Mn", "4e", 0, 0.1433, 0.25], ["Pd", "4e", 0, 0.5555, 0.25], ["Pd", "4e", 0, 0.75, 0.25], ["Pd", "4e", 0, 0.946, 0.25], ["Sn", "4e", 0, 0.3547, 0.25]], "relaxed_in": "r²SCAN", "before_relaxation": {"source": "a calculated one from the Alexandria database", "space_group": "C2/c", "cell": {"a": 4.728, "b": 14.877, "c": 4.723, "beta": 102.56}, "sites": [["Mn", "4e", 0, 0.1428, 0.25], ["Pd", "4e", 0, 0.5549, 0.25], ["Pd", "4e", 0, 0.7499, 0.25], ["Pd", "4e", 0, 0.9469, 0.25], ["Sn", "4e", 0, 0.3543, 0.25]]}}, "values": {"formation_energy_eV_per_atom": -0.503, "energy_above_hull_meV_per_atom": 31, "cohesive_energy_eV_per_atom": 4.26, "band_gap_eV": 0.0, "states_at_fermi_level_per_eV_per_atom": 0.35, "unenhanced_sommerfeld_coefficient_mJ_per_K2_per_mol_of_atoms": 0.83, "density_g_per_cm3": 10.23, "volume_Å3_per_atom": 16.0, "magnetic_order": "antiferromagnetic", "kind_of_order_is_decided_in_this_method": true, "net_moment_μB_per_formula_unit": 0.0, "formation_energy_with_spin_orbit_eV_per_atom": -0.498, "band_gap_with_spin_orbit_eV": 0.0, "states_at_fermi_level_with_spin_orbit_per_eV_per_atom": 0.35, "dimensions_of_bonding": 3, "is_polar": false, "nearest_neighbours_Å": {"Mn–Pd": 2.66, "Pd–Sn": 2.68}, "neighbours": {"Mn": "9 Pd at 2.66 to 2.97 Å and 3 Sn (2 at 3.08 and 1 at 3.19 Å)", "Pd1": "2 Mn at 2.66 Å, 3 Sn (2 at 2.68 and 1 at 3.03 Å) and 7 Pd at 2.84 to 3.08 Å", "Pd2": "4 Sn at 2.80 Å, 4 Mn (2 at 2.81 and 2 at 2.82 Å) and 4 Pd (1 at 2.93, 1 at 2.95 and 2 at 3.08 Å)", "Pd3": "3 Mn (2 at 2.68 and 1 at 2.97 Å), 2 Sn at 2.69 Å and 7 Pd at 2.83 to 3.08 Å", "Sn": "9 Pd at 2.68 to 3.03 Å and 3 Mn (2 at 3.08 and 1 at 3.19 Å)"}, "lowest_mixture_of_other_formulas": [{"formula": "Pd2Sn", "space_group": "Pnma", "share_of_atoms": 0.6, "formation_energy_eV_per_atom": -0.528, "structure_is_from": "the Materials Project"}, {"formula": "MnPd", "space_group": "P4/mmm", "share_of_atoms": 0.4, "formation_energy_eV_per_atom": -0.544, "structure_is_from": "the Materials Project"}], "energy_above_that_mixture_meV_per_atom": 31}, "notes_on_the_results": {"notes": ["In its magnetic order, a distortion shifts atoms by up to 0.02 Å, which is averaged out in the structure that is given."]}, "run_times": {"relaxation_and_ground_state": ["The learned potential PET-OMat, first guess at the structure, which DFT may not use (10 atoms): 11 s on 4 vCPUs (AMD EPYC).", "r²SCAN single point (10 atoms, 60 k-points, spin-polarised): 15 s on 4 vCPUs (AMD EPYC).", "r²SCAN single point, 14 runs (spin-polarised): from 14 s (10 atoms, 320 k-points, light settings) to 2.0 min (20 atoms, 320 k-points) on 16 vCPUs (AMD EPYC), summing to 8.2 min.", "r²SCAN relaxation, 3 runs (spin-polarised, 6 steps): from 27 s (10 atoms, 240 k-points) to 67 s (20 atoms, 140 k-points) on 16 vCPUs (AMD EPYC), summing to 2.6 min.", "r²SCAN single point with band energies (20 atoms, 320 k-points, bands at 370 k-points, spin-polarised): 3.2 min on 16 vCPUs (AMD EPYC).", "r²SCAN single point with density of states (20 atoms, 72 k-points, 576-point k-mesh for the density of states, spin-polarised): 84 s on 16 vCPUs (AMD EPYC).", "r²SCAN+SOC single point with density of states (20 atoms, 72 k-points, 576-point k-mesh for the density of states): 4.6 min on 16 vCPUs (AMD EPYC).", "Together these used 5.4 vCPU-hours."]}}